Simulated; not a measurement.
{"formula": "Cs2KCuF6", "space_group": "Fm-3m", "property": "lattice thermal conductivity", "of": {"temperature_K": 300}, "method": {"name": "the phonons' Boltzmann equation with three-phonon, four-phonon and isotope scattering but none by spins, and wave-like tunnelling between branches, on forces from r²SCAN", "program": "The DFT code, phono3py 4.13 and FourPhonon 1.3, with our own scripts for the force constants", "known_error": "In our test of r²SCAN near 300 K on 7 crystals with such strongly damped phonons, it was typically a factor of 1.4 from the measured value, and mostly too low. None of those was a metal or a magnet, or held hydrogen."}, "notes": ["The crystal is taken as perfectly ordered, and any mixing of its elements on one kind of site, as in a solid solution, would usually lower the conductivity, and greatly if their masses differ widely.", "The conductivity is a mean over directions, for the perfect lattice as it is at 0 K, whether or not that survives to this temperature.", "The force constants were fitted to the forces in 26 randomly displaced supercells, with Born charges found by perturbation theory with PBEsol+U, on the crystal as relaxed in that, with a U of 7 eV on Cu.", "The strongest bonds set the cubic forces' share, which says little of a loosely held atom.", "The carriers' medians are weighted by the heat that each mode carries, and that of the free path needn't be the product of the other two. These medians follow whichever modes still carry the heat, so more scattering can raise them.", "Branches are counted from the lowest at each wavevector.", "The phonons' mesh has 729 wavevectors, and a listed mode's share of the heat is that of all its equivalent wavevectors together. The modes nearest Γ also stand for the longer waves that the mesh misses, so their shares, and those of the lowest frequencies, depend on the mesh. The four-phonon rates are sampled at random, so the lifetime and share of a mode that is scattered mostly that way can be far off.", "Tunnelling between branches is in the conductivity, and is left out of the shares of the heat and of the medians.", "The heat capacity and the diffusivity too are the vibrations' alone.", "Wavevectors q are in the reciprocal axes of the conventional cell.", "The remaining notes are on the crystal's structure and ground state.", "r²SCAN can choose the wrong magnetic order, or give one to a crystal that really has none."], "caution": "Some of these results are doubtful; see the notes after them.", "values": {"conductivity_W_per_m_K": 1.4, "isotopically_pure_conductivity_W_per_m_K": 1.4, "conductivity_in_100_nm_grains_W_per_m_K": 1.2, "frequency_below_which_heat_is_carried_in_100_nm_grains_cm-1": {"50%": 47, "90%": 111}, "percent_of_heat_by_the_lowest_three_branches_in_100_nm_grains": 76, "lattice_thermal_diffusivity_mm2_per_s": 0.69, "isochoric_heat_capacity_MJ_per_m3_K": 2.07, "heat_carriers": {"median_free_path_nm": 16, "median_speed_km_per_s": 1.9, "median_lifetime_ps": 7.6, "percent_of_heat_capacity_that_carries_half_the_heat": 0.96}, "frequency_below_which_heat_is_carried_cm-1": {"50%": 42, "90%": 103}, "percent_of_heat_by_frequency_cm-1": {"0 to 20": 15, "20 to 40": 29, "40 to 60": 34, "60 to 80": 7, "80 to 100": 5, "100 to 120": 4, "120 to 140": 0, "140 to 160": 1, "160 to 180": 2, "over 180": 4}, "percent_of_heat_by_branch": {"1": 24, "2": 26, "3": 30, "4": 1, "5": 1, "6": 2, "7 to 30": 15}, "modes_that_carry_the_most_heat": [{"branch": 3, "at": "q = (1/9, 1/9, 1/9)", "equivalent_wavevectors": 8, "frequency_cm-1": 26, "speed_km_per_s": 3.6, "lifetime_ps": 17, "percent_of_heat": 7.7}, {"branch": 3, "at": "q = (1/3, 1/9, 1/9)", "equivalent_wavevectors": 24, "frequency_cm-1": 49, "speed_km_per_s": 2.8, "lifetime_ps": 9.3, "percent_of_heat": 6.0}, {"branch": 3, "at": "q = (2/9, 0, 0)", "equivalent_wavevectors": 6, "frequency_cm-1": 33, "speed_km_per_s": 3.6, "lifetime_ps": 16, "percent_of_heat": 5.4}, {"branch": 1, "at": "q = (1/9, 1/9, 1/9)", "equivalent_wavevectors": 8, "frequency_cm-1": 16, "speed_km_per_s": 2.2, "lifetime_ps": 30, "percent_of_heat": 5.3}, {"branch": 2, "at": "q = (1/9, 1/9, 1/9)", "equivalent_wavevectors": 8, "frequency_cm-1": 16, "speed_km_per_s": 2.2, "lifetime_ps": 30, "percent_of_heat": 5.3}, {"branch": 3, "at": "q = (2/9, 2/9, 0)", "equivalent_wavevectors": 12, "frequency_cm-1": 42, "speed_km_per_s": 3.2, "lifetime_ps": 9.4, "percent_of_heat": 3.9}, {"branch": 2, "at": "q = (1/3, 1/9, 1/9)", "equivalent_wavevectors": 24, "frequency_cm-1": 29, "speed_km_per_s": 2.0, "lifetime_ps": 7.7, "percent_of_heat": 2.4}, {"branch": 2, "at": "q = (2/9, 2/9, 0)", "equivalent_wavevectors": 12, "frequency_cm-1": 27, "speed_km_per_s": 2.1, "lifetime_ps": 13, "percent_of_heat": 2.4}], "heat_capacity_weighted_anharmonic_linewidth_percent_of_frequency": 5.0, "that_linewidth_without_four_phonon_scattering_percent": 1.8, "cubic_forces_at_classical_thermal_displacements_percent_of_harmonic": 25, "four_phonon_percent_of_heat_carrying_phonons_scattering": 20, "tunnelling_percent_of_conductivity": 11}, "structure": {"cell": {"a": 8.947}, "sites": [["Cs", "8c", 0.25, 0.25, 0.25], ["K", "4a", 0, 0, 0], ["Cu", "4b", 0.5, 0.5, 0.5], ["F", "24e", 0.2874, 0, 0]], "relaxed_in": "r²SCAN", "starting_structure": "a calculated one from the Materials Project"}, "ground_state": {"method": "r²SCAN", "program": "dft", "energy_above_hull_meV_per_atom": 0, "magnetic_order": "antiferromagnetic"}, "notes_on_the_results": {"notes": ["The forces are those of the antiferromagnetic state that was calculated, at 0 K. Its spins then have less symmetry than the crystal, so the fit averages the force constants over their domains, and misses the harmonic forces by 0.6%. Heat that the spins carry is left out, and so is their scattering of phonons. That scattering would lower the lattice's part, above all where the spins are disordered. In our test at 300 K, MnF₂, MnO and MnTe, and NiO and Fe₂O₃ with a U, came out at 0.7 to 1.4 times their measured conductivities, but Cr₂O₃ at 3.4 times.", "The conductivity would be 36% higher without four-phonon scattering, and unchanged in the relaxation-time approximation.", "Our own correction for the longest sound waves, which phono3py's mesh samples poorly, gives 13% of the conductivity.", "The grains' walls are taken to scatter every phonon. The conductivity in grains includes 0.15 W/(m K) of tunnelling, which was calculated again with the walls' scattering added to the modes' widths.", "Tunnelling isn't calculated again for the mean values without four-phonon scattering and with one isotope of each element, but is held at 0.16 W/(m K).", "By the fitted force constants, the lowest optical mode at Γ is 69 cm⁻¹, with 100% of its kinetic energy on Cs; and the lowest mode of the waves that double the cell, at L, is 54 cm⁻¹, moving the atoms mostly across the wavevector, with 82% of its kinetic energy on Cs and 11% on F. A mode can be low because its atoms are heavy, so these shares needn't show which atom is held most loosely.", "At 300 K its phonons are strongly damped. Heat then also shifts their frequencies, which is left out, and can change the value by a third or more.", "A separate calculation of its harmonic spectrum, by frozen waves, found no imaginary mode at its own wavevectors.", "The remaining notes are on the crystal's structure and ground state.", "Without a U, the gap in r²SCAN of a compound with moments on an open d shell can be several times too narrow."]}, "run_times": {"this_property": ["Drawing of randomly displaced supercells: 1 s on 4 vCPUs (AMD EPYC).", "r²SCAN single point, 30 runs (spin-polarised): from 15 s (60 atoms, 4 k-points) to 50 s (100 atoms, 4 k-points) on 16 vCPUs (AMD EPYC), summing to 14 min.", "PBEsol+U single point, 2 runs (20 atoms, spin-polarised): 13 s (32 k-points) and 20 s (108 k-points) on 4 vCPUs (AMD EPYC).", "PBEsol+U relaxation (20 atoms, 32 k-points, spin-polarised, 5 steps): 10 s on 16 vCPUs (AMD EPYC).", "PBEsol+U single point with band energies, 2 runs (20 atoms, 108 k-points, spin-polarised): 14 s (bands at 38 k-points) and 15 s (bands at 41 k-points) on 16 vCPUs (AMD EPYC).", "PBEsol+U DFPT permittivity and Born charges with their ground state (20 atoms, 49 k-points, 64-point k-mesh for the field's response in a reduced basis, spin-polarised): 3.0 min on 16 vCPUs (AMD EPYC).", "phono3py and FourPhonon, phonon Boltzmann transport with three-phonon scattering and randomly sampled four-phonon processes, after a fit of force constants to given forces (10 atoms, 729 three-phonon q-points): 42 s on 16 vCPUs (Intel Xeon).", "Together these used 4.8 vCPU-hours."]}}